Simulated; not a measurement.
{"formula": "La2ZnNiO6", "space_group": "R-3", "property": "orbital make-up of the electronic states", "method": {"name": "r²SCAN+U (U = 2.4 eV on Ni), with Löwdin's projections of the states", "program": "our DFT code", "known_error": "In our tests on eleven compounds of Cr to Ni, VASP's U, which acts on other orbitals than our DFT code's, gave the d states 1 to 9 points more of the valence edge, in one made the lowest empty state another band's, and moved the d states' centre up by up to 0.4 eV and the anion's p down by up to 0.6 in the five where those were compared, while another choice of orbitals often changes a share by 10 to 60% of itself."}, "notes": ["Our DFT code projects the states on free atoms' orbitals, made orthogonal by Löwdin's method, and our own script averages over energy, so counts and shares are approximate.", "A shell's centre is the mean energy of the middle 80% of its filled states, over all its element's atoms, and its marks are the means around their 10% and 90% points. Its count includes its share of the bonds, so a formally empty shell has one too.", "What a shell has below the lowest energy that is counted, as in the 2s bands of N, O and F, is left out, so its count can be short.", "In our tests against measurement (in arXiv:1505.05245 and arXiv:2007.11150), r²SCAN put the d states of Zn and Cd 1.6 to 3.2 eV too high.", "Energies are from the valence-band top, and states are counted down to −12 eV, or −17 for Zn 3d. A shell may have gaps between its marks, so its centre is a mean and needn't be a level. Weight in a distant band can pull a mark far out, and the centre too.", "The U lowers the filled states of the shell that it acts on and raises the empty ones, so these figures depend on its size.", "The shares of the highest filled and the lowest empty state are means over any states that are degenerate with them. Those within 0.3 eV can differ, since a flatter band nearby can outweigh that state.", "The rest of the states lies in shells that aren't named, such as most elements' outer s, or in no orbital, as between the atoms. Most metals' empty p shells aren't projected on, so their neighbours' counts and shares take in part of that weight.", "The d shell of La is wide enough to take in part of the neighbours' states, so its weight in the filled states can be too high.", "The f shell of La is empty in the free atom, so its count is mixed in from other states, and its weight in the filled states depends much on the projection.", "The remaining notes are on the crystal's structure and ground state.", "In a compound of low-spin Fe, Co or Ni without moments, the gap in r²SCAN+U can be too wide as well as too narrow."], "values": {"filled_shells": {"La 5d": {"electrons_per_atom": 1.1, "centre_eV": -2.56, "lower_mark_eV": -5.1, "upper_mark_eV": -0.9}, "La 4f": {"electrons_per_atom": 0.2, "centre_eV": -1.71, "lower_mark_eV": -4.5, "upper_mark_eV": -0.6}, "Zn 3d": {"electrons_per_atom": 9.9, "centre_eV": -4.91, "lower_mark_eV": -5.8, "upper_mark_eV": -2.2}, "Ni 3d": {"electrons_per_atom": 8.0, "centre_eV": -3.51, "lower_mark_eV": -5.1, "upper_mark_eV": -1.0}, "O 2p": {"electrons_per_atom": 4.9, "centre_eV": -2.23, "lower_mark_eV": -5.2, "upper_mark_eV": -0.5}}, "shares_within_0.3_eV_of_the_valence_band_top_percent": {"O 2p": 86, "Zn 3d": 8, "Ni 3d": 2, "La 5d": 1, "La 4f": 1, "the rest": 2}, "shares_within_0.3_eV_of_the_conduction_band_bottom_percent": {"Ni 3d": 50, "O 2p": 36, "La 5d": 1, "La 4f": 1, "Zn 3d": 1, "the rest": 12}, "shares_of_the_highest_filled_state_percent": {"O 2p": 87, "Zn 3d": 9, "La 5d": 1, "the rest": 2}, "shares_of_the_lowest_empty_state_percent": {"Ni 3d": 50, "O 2p": 33, "La 5d": 1, "Zn 3d": 1, "La 4f": 1, "the rest": 14}}, "structure": {"cell": {"a": 5.503, "c": 13.16}, "sites": [["La", "6c", 0, 0, 0.2508], ["Zn", "3a", 0, 0, 0], ["Ni", "3b", 0, 0, 0.5], ["O", "18f", 0.0155, 0.4517, 0.2478]], "relaxed_in": "r²SCAN+U (U = 2.4 eV on Ni)", "starting_structure": "a calculated one from the Materials Project"}, "ground_state": {"method": "r²SCAN+U", "program": "our DFT code", "energy_above_hull_meV_per_atom": 2, "magnetic_order": "none"}, "run_times": {"this_property": ["Our DFT code, r²SCAN+U single point with density of states (10 atoms, 6×6×6 k-mesh, 13×13×13 k-mesh for the density of states): 18 s on 16 vCPUs (AMD EPYC)."]}}